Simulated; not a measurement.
{"formula": "LaHfO2N", "space_group": "I2_12_12_1", "property": "spin–orbit splittings at the band edges", "method": {"name": "r²SCAN with spin–orbit coupling", "program": "dft", "known_error": "In our tests on 11 semiconductors with no atom heavier than tellurium, r²SCAN's split-off energies were typically 5% under the measured ones (in Carrier and Wei, arXiv:cond-mat/0403409), while its gaps are usually too narrow, and its spin splittings have had only one test against measurement (Sakano et al., arXiv:1205.3005)."}, "notes": ["The bands, and so the gap, were made self-consistent with spin–orbit coupling, with no atom moved.", "Coordinates of k are in the reciprocal axes of the conventional cell.", "The remaining notes are on the crystal's structure and ground state.", "The gap in r²SCAN is typically 20 to 30% too narrow, by our tests."], "structure": {"cell": {"a": 5.856, "b": 5.864, "c": 8.102}, "sites": [["La", "4a", 0.2302, 0, 0.25], ["Hf", "4b", 0.25, 0.5156, 0], ["O", "4a", 0.6464, 0, 0.25], ["O", "4c", 0, 0.25, 0.055], ["N", "4c", 0, 0.25, 0.4389]], "relaxed_in": "r²SCAN", "starting_structure": "a guess, made by putting other elements into another crystal's structure, and relaxing or resizing it with learned potentials"}, "values": {"r²SCAN_gap_without_the_coupling_eV": 2.87, "r²SCAN_gap_with_the_coupling_eV": 2.86, "valence_top_at": "zone-boundary point k = (0, 0, 1)", "conduction_bottom_at": "Γ", "valence_spin_splitting_meV": 0, "valence_spin_splitting_coefficient_α_eV_Å": "under 0.05", "conduction_spin_splitting_meV": 0, "conduction_spin_splitting_coefficient_α_eV_Å": 0.06}, "measured": ["Measured on LaHfO2N (Pnma): band gap 3.35 eV."], "ground_state": {"method": "r²SCAN", "program": "dft", "energy_above_hull_meV_per_atom": 4, "magnetic_order": "none"}, "notes_on_the_results": {"notes": ["Without the coupling, neither edge is a threefold level that lies clear of the other bands, so no split-off energy is given.", "Spins at the valence edge: the band's two branches lie within 1 meV of each other. Near the zone-boundary point k = (0, 0, 1) they have no splitting that is linear in k, or one with a coefficient under 0.05 eV Å. The fit gives about 0.033, which is too small to be resolved here.", "Spins at the conduction edge: the band's two branches lie within 1 meV of each other. Near Γ they part by 2αk, with a linear coefficient α of 0.06 eV Å along [1 0 0] and under 0.05 across it. The spins point towards the point or away from it, in a radial pattern, one way where k lies along [1 0 0] and the other way where it lies across that. Their component along any one axis makes up at most 64% of their squared length, with each direction of k weighted by its splitting squared. Rashba's pattern makes up 0% of the spins' squared length, with the same weights."]}, "run_times": {"this_property": ["r²SCAN+SOC single point with band energies (10 atoms, 4×4×4 k-mesh, with a search for the band edges over many further k-points): 25 s on 16 vCPUs (AMD EPYC)."]}}